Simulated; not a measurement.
{"formula": "PH4At", "space_group": "P4/nmm", "property": "relaxed structure and formation energy", "method": {"name": "r²SCAN+rVV10", "program": "our DFT code", "known_error": "On molecular and organic crystals with hydrogen in our tests, none with a Hubbard U, it put 14 formation energies 0.1 eV per atom below their measured enthalpies, and made volumes 5% too small, on average."}, "notes": ["A learned potential took the relaxation's first steps, and DFT finished it. No distortion of lower symmetry was looked for, except any that an order of spins or orbitals brings, so the crystal may be unstable against one.", "The values with spin–orbit coupling rest on a further run, with no atom moved. All the others leave it out. In our tests on six compounds, our DFT code and VASP differed by 0.01 eV per atom on average in the coupling's effect on the formation energy.", "The hull is built from a list of measured and predicted phases of these elements, in the same method. Most of those were relaxed by a learned potential and then loosely by DFT, which in a few left the potential's cell as it was.", "The formation energy leaves out zero-point energy, which matters with so much hydrogen.", "Our list of phases has no other structure of this formula, so none was compared.", "Nearly all the compounds of At from which the hull is built are copies of like elements' compounds, so a missing competing phase is likelier than usual.", "Spin–orbit coupling, left out unless a result names it, is strong in At. In our r²SCAN tests it raised four astatides' formation energies by 0.2 eV per At atom, lowered KAtF₄'s by as much, and narrowed the astatides' gaps by up to 0.9 eV.", "Astatine has no stable isotope, so this crystal is radioactive.", "In a crystal of molecules, the gap in r²SCAN+rVV10 was typically 35 to 45% narrower than by G₀W₀ in our tests.", "With spin–orbit coupling a gap in r²SCAN+rVV10 is usually too narrow, so it needn't be nearer the real one than the gap without."], "values": {"formation_energy_eV_per_atom": -0.086, "energy_above_hull_meV_per_atom": 0, "band_gap_eV": 3.64, "gap_is_direct": false, "least_direct_gap_eV": 3.67, "density_g_per_cm3": 4.26, "volume_Å3_per_atom": 15.91, "magnetic_order": "none", "formation_energy_with_spin_orbit_eV_per_atom": -0.052, "band_gap_with_spin_orbit_eV": 2.83, "least_direct_gap_with_spin_orbit_eV": 2.87, "dimensions_of_bonding": 0, "is_polar": false, "nearest_neighbours_Å": {"P–H": 1.41, "H–At": 2.88}, "neighbours": {"P": "4 H at 1.41 Å", "H": "1 P at 1.41 Å", "At": "4 H at 2.88 Å"}, "lowest_mixture_of_other_formulas": [{"formula": "P2H4At2", "space_group": "C2/m", "share_of_atoms": 0.667, "formation_energy_eV_per_atom": -0.032, "structure_is_by_analogy": true}, {"formula": "H2", "space_group": "I4/mmm", "share_of_atoms": 0.333, "formation_energy_eV_per_atom": -0.004, "structure_is_from": "the Materials Project"}], "energy_above_that_mixture_meV_per_atom": -63}, "structure": {"origin_choice": 2, "cell": {"a": 6.363, "c": 4.714}, "sites": [["P", "2a", 0.75, 0.25, 0], ["H", "8i", 0.25, 0.5704, 0.1749], ["At", "2c", 0.25, 0.25, 0.6061]], "relaxed_in": "r²SCAN+rVV10", "before_relaxation": {"source": "a guess, made by putting other elements into another crystal's structure, with its cell estimated from like compounds, by learned potentials and a fit to DFT's volumes", "space_group": "P4/nmm", "origin_choice": 2, "cell": {"a": 6.643, "c": 4.918}, "sites": [["P", "2a", 0.75, 0.25, 0], ["H", "8i", 0.25, 0.5788, 0.1652], ["At", "2c", 0.25, 0.25, 0.6043]]}}, "notes_on_the_results": {"notes": ["Through its 4 H, P shares corners with 4 At. Through its 4 H, At shares corners with 4 P.", "The strongest bonds, judged by their lengths, form separate PH₄ groups and single At atoms, and the shortest contact between those is H–At at 2.88 Å. Between atoms other than H it is P–At at 3.68 Å.", "The formation energy is relative to black P (measured enthalpies usually start from red P or else from white P, which lies higher), H₂ molecules and solid At₂ (a calculated form, as the solid has never been made).", "The relaxed crystal is itself among the listed phases, one built by analogy with a form of PH₄I.", "No moments survive from a start with parallel spins.", "The band gap is indirect, from Γ to A. The least direct gap lies at a point near k = (0, 0, 0.06). Here k is in the reciprocal axes of the conventional cell."]}, "run_times": {"relaxation_and_ground_state": ["The learned potential PET-MAD, first guess at the structure, which DFT may not use (12 atoms): 11 s on 4 vCPUs (AMD EPYC).", "Our DFT code, r²SCAN+rVV10 single point, 2 runs (12 atoms): 9 s (45 k-points) and 36 s (48 k-points, spin-polarised) on 4 vCPUs (Intel Xeon).", "Our DFT code, r²SCAN+rVV10 relaxation (12 atoms, 48 k-points, 22 steps): 3.4 min on 4 vCPUs (Intel Xeon).", "Our DFT code, r²SCAN+rVV10 relaxation (12 atoms, 200 k-points, 2 steps): 12 s on 16 vCPUs (Intel Xeon).", "Our DFT code, r²SCAN+rVV10 single point with band energies, 3 runs (12 atoms, 48 k-points): from 12 s (bands at 6 k-points) to 21 s (bands at 60 k-points) on 4 vCPUs (Intel Xeon), summing to 46 s.", "Our DFT code, r²SCAN+rVV10+SOC single point with band energies, 2 runs (12 atoms, 45 k-points): 20 s (bands at 10 k-points) and 99 s (with a search for the band edges over many further k-points) on 16 vCPUs (Intel Xeon).", "Together these used 55 vCPU-minutes."]}}